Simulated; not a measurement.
{"series": "CHCNH2* → CCNH2* + H*, on the clean faces of conductors", "what_changes": "the face", "about": "These values are gathered from the members' own records, and the series may have further members that aren't given here. A pair of members is compared in the methods that have both. The methods disagree on it if two put it in opposite orders, each by more than any stated margin, and it's otherwise too close to tell if one is within that margin. Signs are counted likewise. A percentage is null where the mean size is within the margin. Agreement between methods doesn't show that they're right.", "quantities": [{"quantity": "the reaction's energy, in eV", "methods_and_checks": ["Plane-wave PAW DFT. rev-vdW-DF2 made the structures and vibrations, from starts that learned potentials proposed, and r²SCAN+rVV10, optB88-vdW and RPBE are single points on those structures. optB88-vdW is close kin to rev-vdW-DF2, so their agreement shows little, and RPBE has no dispersion, so it binds large fragments too weakly. A star marks what is adsorbed. Each fragment is alone in its cell on a clean face, where a film that grows is crowded and rough. Energies are electronic, with no zero-point energy unless they say so. Against 9 binding energies of H, O and small molecules on Ru, Rh and Ir, derived from measurements, the mean absolute error was 0.33 eV (29% of the mean size) in rev-vdW-DF2, 0.49 (43%) in r²SCAN+rVV10, 0.33 (29%) in optB88-vdW and 0.29 (25%) in RPBE. In rev-vdW-DF2, all of them were too strong. RPBE's error is mostly that of NH₃ and two alkanes, which it binds too weakly or not at all. In rev-vdW-DF2, 7 differences between them of over 0.2 eV (0.61 on average) were 25% off, and 100% had the right sign. So rev-vdW-DF2 missed our pass mark (0.2 eV and 25%, with differences under 50% off and 85% right in sign). Trends between faces are barely tested. No measured case had a halogen, a precursor or a large ligand, or was on Mo or a compound."], "members": [{"member": "Co(0001)", "rev-vdW-DF2": 0.22, "r²SCAN+rVV10": 0.34, "optB88-vdW": 0.26, "RPBE": 0.32}, {"member": "NiSi(111)", "rev-vdW-DF2": 0.33, "r²SCAN+rVV10": 0.23, "optB88-vdW": 0.32, "RPBE": 0.52}], "agreement": {"margin": 0.05, "all methods but RPBE": {"on_each_member's_sign": {"agree": 2, "disagree": 0}, "on_each_pair's_order": {"agree": 0, "disagree": 1}}, "all methods": {"on_each_member's_sign": {"agree": 2, "disagree": 0}, "on_each_pair's_order": {"agree": 0, "disagree": 1}}, "r²SCAN+rVV10 against rev-vdW-DF2": {"on_each_member's_sign": {"agree": 2, "disagree": 0}, "on_each_pair's_order": {"agree": 0, "disagree": 1}, "mean_difference": 0.01, "mean_absolute_difference_as_percent_of_the_mean_size": 40.0, "mean_absolute_difference_in_changes_between_members_as_percent_of_their_mean_size": 200.0}, "optB88-vdW against rev-vdW-DF2": {"on_each_member's_sign": {"agree": 2, "disagree": 0}, "on_each_pair's_order": {"agree": 1, "disagree": 0}, "mean_difference": 0.015, "mean_absolute_difference_as_percent_of_the_mean_size": 9.1, "mean_absolute_difference_in_changes_between_members_as_percent_of_their_mean_size": 45.5}, "RPBE against rev-vdW-DF2": {"on_each_member's_sign": {"agree": 2, "disagree": 0}, "on_each_pair's_order": {"agree": 1, "disagree": 0}, "mean_difference": 0.145, "mean_absolute_difference_as_percent_of_the_mean_size": 52.7, "mean_absolute_difference_in_changes_between_members_as_percent_of_their_mean_size": 81.8}}}, {"quantity": "the barrier, as the rise from the reactants to the highest of them, the top and the products, in eV", "methods_and_checks": ["Plane-wave PAW DFT. rev-vdW-DF2 made the structures and vibrations, from starts that learned potentials proposed, and r²SCAN+rVV10, optB88-vdW and RPBE are single points on those structures. optB88-vdW is close kin to rev-vdW-DF2, so their agreement shows little, and RPBE has no dispersion, so it binds large fragments too weakly. A star marks what is adsorbed. Each fragment is alone in its cell on a clean face, where a film that grows is crowded and rough. Energies are electronic, with no zero-point energy unless they say so. Against 15 barriers of small molecules on Ru, Rh, Ir and NiAl, derived from measurements (three are those of functionals that match molecular beams, one of them RPBE), the mean absolute error was 0.41 eV (46% of the mean size) in rev-vdW-DF2, 0.50 (55%) in r²SCAN+rVV10, 0.35 (39%) in optB88-vdW and 0.16 (18%) in RPBE. On average rev-vdW-DF2 put the 7 from the gas 0.56 eV (77%) too low, the 5 splittings on the surface 0.29 eV (31%) too low and the 3 recombinations 0.28 eV (22%) too high. In rev-vdW-DF2, 29 differences between them of over 0.2 eV (0.87 on average) were 58% off, and 86% had the right sign. So rev-vdW-DF2 missed our pass mark (0.2 eV and 25%, with differences under 50% off and 85% right in sign). RPBE met it. Trends between faces are barely tested. No measured case had a halogen, a precursor or a large ligand, or was on Mo or a silicide."], "members": [{"member": "Co(0001)", "rev-vdW-DF2": 0.89, "r²SCAN+rVV10": 1.16, "optB88-vdW": 0.93, "RPBE": 1.01}, {"member": "NiSi(111)", "rev-vdW-DF2": 1.8, "r²SCAN+rVV10": 1.85, "optB88-vdW": 1.9, "RPBE": 2.0}], "agreement": {"margin": 0.05, "all methods but RPBE": {"on_each_member's_sign": {"agree": 2, "disagree": 0}, "on_each_pair's_order": {"agree": 1, "disagree": 0}}, "all methods": {"on_each_member's_sign": {"agree": 2, "disagree": 0}, "on_each_pair's_order": {"agree": 1, "disagree": 0}}, "r²SCAN+rVV10 against rev-vdW-DF2": {"on_each_member's_sign": {"agree": 2, "disagree": 0}, "on_each_pair's_order": {"agree": 1, "disagree": 0}, "mean_difference": 0.16, "mean_absolute_difference_as_percent_of_the_mean_size": 11.9, "mean_absolute_difference_in_changes_between_members_as_percent_of_their_mean_size": 24.2}, "optB88-vdW against rev-vdW-DF2": {"on_each_member's_sign": {"agree": 2, "disagree": 0}, "on_each_pair's_order": {"agree": 1, "disagree": 0}, "mean_difference": 0.07, "mean_absolute_difference_as_percent_of_the_mean_size": 5.2, "mean_absolute_difference_in_changes_between_members_as_percent_of_their_mean_size": 6.6}, "RPBE against rev-vdW-DF2": {"on_each_member's_sign": {"agree": 2, "disagree": 0}, "on_each_pair's_order": {"agree": 1, "disagree": 0}, "mean_difference": 0.16, "mean_absolute_difference_as_percent_of_the_mean_size": 11.9, "mean_absolute_difference_in_changes_between_members_as_percent_of_their_mean_size": 8.8}}}]}